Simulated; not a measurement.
{"formula": "Ta2AuZn", "space_group": "Cmm2", "property": "Bader charges", "method": {"name": "r²SCAN, with Bader's analysis of the density", "program": "our DFT code", "known_error": "In our tests on over 100 crystals, our DFT code's and VASP's mean charges of an element differed by 0.01 e in the median, and by about 0.3 e at most, in perchlorates, where our DFT code's match a calculation with all the electrons."}, "notes": ["Sites are numbered by element in the order of the structure's list, and are given only where an element's atoms differ by 0.05 e or more.", "A Bader charge is not an oxidation state: in a salt it's usually smaller, and in an alloy it also counts how the atoms share the space.", "Our own script averages the atoms' charges, and gives any maximum of the density on a bond between two like atoms of a non-metal or metalloid to those atoms.", "Electrons between the atoms, as in an electride, count as an atom's unless the density has a maximum there.", "The values leave out spin–orbit coupling."], "structure": {"cell": {"a": 3.667, "b": 4.29, "c": 8.532}, "sites": [["Ta", "2a", 0, 0, 0], ["Ta", "2b", 0, 0.5, 0.2654], ["Au", "2a", 0, 0, 0.5217], ["Zn", "2b", 0, 0.5, 0.7563]], "relaxed_in": "r²SCAN", "starting_structure": "a calculated one from the Alexandria database"}, "values": {"mean_charges_e": {"Ta": 0.38, "Au": -0.73, "Zn": -0.04}, "charges_of_unlike_sites_e": {"Ta1": 0.29, "Ta2": 0.48}, "mean_basin_volumes_Å3": {"Ta": 16.8, "Au": 19.4, "Zn": 14.0}}, "ground_state": {"method": "r²SCAN", "program": "our DFT code", "energy_above_hull_meV_per_atom": 79, "magnetic_order": "none"}, "run_times": {"this_property": ["Our DFT code, r²SCAN single point with Bader charges (4 atoms, 3,240 k-points): 62 s on 4 vCPUs (AMD EPYC)."]}}